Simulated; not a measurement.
{"formula": "Mn4Co8Al3Ge", "space_group": "R-3m", "property": "electric field gradients and quadrupole couplings", "method": {"name": "r²SCAN", "program": "dft", "known_error": "In our tests on 74 crystals, none a known magnet or with a U, 83 quadrupole couplings lay typically 10% from the measured ones, but small ones can be far off, and in four salts with nearly degenerate d orbitals Fe's Mössbauer splittings were mostly 1.6 to 3 times too large."}, "notes": ["The gradients are for atoms at rest. Vzz is the tensor's principal value of largest size. A coupling is the size of eQVzz/h, for the isotope's tabulated quadrupole moment Q (Stone, IAEA, INDC(NDS)-0833, 2021). A site's number counts its element's sites in the structure's order.", "The gradients are those of the magnetic state, whose order, uneven filling of the orbitals or slight distortion can give a site a gradient or an asymmetry that the structure's symmetry forbids. Where it makes a site's atoms differ, the largest is given. An NQR line leaves out the hyperfine field of that order, which would split it.", "The remaining notes are on the crystal's structure and ground state.", "r²SCAN puts the magnetic metals Cr, Fe and Co too low in energy beside many of their compounds, so one that has been made can seem unstable, most of all where that element is among its competing phases.", "r²SCAN can give a metal moments that are too large, or that the real one lacks, and can choose the wrong order."], "caution": "Some of these results are doubtful; see the notes after them.", "structure": {"cell": {"a": 4.007, "c": 39.257}, "sites": [["Mn", "6c", 0, 0, 0.1242], ["Mn", "6c", 0, 0, 0.375], ["Co", "6c", 0, 0, 0.0625], ["Co", "6c", 0, 0, 0.1871], ["Co", "6c", 0, 0, 0.3125], ["Co", "6c", 0, 0, 0.438], ["Al", "3a", 0, 0, 0], ["Al", "6c", 0, 0, 0.2502], ["Ge", "3b", 0, 0, 0.5]], "relaxed_in": "r²SCAN", "starting_structure": "a guess, made by putting other elements into another crystal's structure, and relaxing or resizing it with learned potentials"}, "values": {"sites": {"Mn1": {"Vzz_1e21_V_per_m2": 0.12, "asymmetry": 0.0, "isotope": "55Mn", "quadrupole_coupling_size_MHz": 0.981, "highest_NQR_line_MHz": 0.294}, "Mn2": {"Vzz_1e21_V_per_m2": 0.04}, "Co1": {"Vzz_1e21_V_per_m2": 0.19, "asymmetry": 0.0, "isotope": "59Co", "quadrupole_coupling_size_MHz": 1.96, "highest_NQR_line_MHz": 0.42}, "Co2": {"Vzz_1e21_V_per_m2": -1.01, "asymmetry": 0.0, "isotope": "59Co", "quadrupole_coupling_size_MHz": 10.3, "highest_NQR_line_MHz": 2.21}, "Co3": {"Vzz_1e21_V_per_m2": -0.06, "asymmetry": 0.0, "isotope": "59Co", "quadrupole_coupling_size_MHz": 0.601, "highest_NQR_line_MHz": 0.129}, "Co4": {"Vzz_1e21_V_per_m2": 0.89, "asymmetry": 0.0, "isotope": "59Co", "quadrupole_coupling_size_MHz": 9.05, "highest_NQR_line_MHz": 1.94}, "Al1": {"Vzz_1e21_V_per_m2": 0.03}, "Al2": {"Vzz_1e21_V_per_m2": -0.03}, "Ge": {"Vzz_1e21_V_per_m2": -0.23, "asymmetry": 0.0, "isotope": "73Ge", "quadrupole_coupling_size_MHz": 1.07, "highest_NQR_line_MHz": 0.178}}}, "ground_state": {"method": "r²SCAN", "program": "dft", "energy_above_hull_meV_per_atom": 3, "magnetic_order": "ferromagnetic", "kind_of_order_is_decided_in_this_method": false}, "notes_on_the_results": {"notes": ["By Löwdin's projections, Al1's p orbital along the axis of Vzz holds 0.91 electrons, and the two across it 0.91 each on average; Al2's p orbital along the axis of Vzz holds 0.92 electrons, and the two across it 0.92 each on average. These counts move charge from anions to cations, so they compare only between sites with like neighbours, and to about 0.03 electron. In our tests an imbalance of under 0.2 electron followed the gradient poorly.", "At Mn1, Mn2, Co1, Co2, Co3, Co4 and Ge, a coarser mesh of k-points may change the gradient by up to a quarter, or by 0.04 × 10²¹ V/m² where it is small.", "At Mn2 the asymmetry comes out as 0.00, and 55Mn's coupling and highest NQR line as 0.303 and 0.091 MHz. Only Vzz is given as a value, and it shows only that the gradient is near zero, since in a metal so small a one may be mostly the k-mesh's noise.", "At Al1 the asymmetry comes out as 0.00, with Vzz along c (towards a neighbouring Co), and 27Al's coupling and highest NQR line as 0.089 and 0.027 MHz. Only Vzz is given as a value, and it shows only that the gradient is near zero, since in a metal so small a one may be mostly the k-mesh's noise.", "At Al2 the asymmetry comes out as 0.00, with Vzz along c (towards a neighbouring Co), and 27Al's coupling and highest NQR line as 0.107 and 0.032 MHz. Only Vzz is given as a value, and it shows only that the gradient is near zero, since in a metal so small a one may be mostly the k-mesh's noise.", "The remaining notes are on the crystal's structure and ground state.", "The magnetic order is undecided, since the lowest states are too close to rank with confidence."]}, "run_times": {"this_property": ["r²SCAN single point with electric field gradients, 2 runs (16 atoms, spin-polarised): 33 s (432 k-points) and 54 s (1,024 k-points) on 16 vCPUs (AMD EPYC).", "r²SCAN single point (16 atoms, 1,352 k-points, spin-polarised): 1.9 min on 16 vCPUs (AMD EPYC).", "Together these used 53 vCPU-minutes."]}}